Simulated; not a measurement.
{"formula": "La3In4", "space_group": "Cmcm", "property": "relaxed structure and formation energy", "method": {"name": "r²SCAN", "program": "dft", "known_error": "On alloys and other crystals with few anions or none in our tests, it missed measured formation enthalpies by 0.05 eV per atom and volumes by 1.5% on average. Its competing phases and elements may have used any of our builds. Put on one zero, their energies agreed within 0.13 meV per atom in nine of ten, but about one magnetic run in fifty ended in another state."}, "notes": ["A learned potential took the relaxation's first steps, and DFT finished it. No distortion of lower symmetry was looked for, except any that an order of spins or orbitals brings, so the crystal may be unstable against one.", "The hull is built from a list of measured and predicted phases of these elements, in the same method. Most of those were relaxed by a learned potential and then loosely by DFT, which in a few left the potential's cell as it was.", "The states at the Fermi level are averaged over about 0.1 eV.", "A label such as La1 counts that element's sites, in the structure's order.", "The formation energy is relative to double hcp La and tetragonal In.", "Our list of phases has no other structure of this formula, so none was compared."], "structure": {"cell": {"a": 4.703, "b": 11.934, "c": 15.477}, "sites": [["La", "4c", 0, 0.0036, 0.25], ["La", "8f", 0, 0.2914, 0.0997], ["In", "4a", 0, 0, 0], ["In", "4c", 0, 0.7299, 0.25], ["In", "8f", 0, 0.4202, 0.602]], "relaxed_in": "r²SCAN", "before_relaxation": {"source": "a calculated one from the Alexandria database", "space_group": "Cmcm", "cell": {"a": 4.669, "b": 11.951, "c": 15.619}, "sites": [["La", "4c", 0, 0.0051, 0.25], ["La", "8f", 0, 0.2956, 0.0992], ["In", "4a", 0, 0, 0], ["In", "4c", 0, 0.7344, 0.25], ["In", "8f", 0, 0.4166, 0.6022]]}}, "values": {"formation_energy_eV_per_atom": -0.609, "energy_above_hull_meV_per_atom": 66, "cohesive_energy_eV_per_atom": 3.66, "band_gap_eV": 0.0, "states_at_fermi_level_per_eV_per_atom": 0.59, "unenhanced_sommerfeld_coefficient_mJ_per_K2_per_mol_of_atoms": 1.4, "density_g_per_cm3": 6.7, "volume_Å3_per_atom": 31.02, "magnetic_order": "none", "dimensions_of_bonding": 3, "is_polar": false, "nearest_neighbours_Å": {"In–In": 2.91, "La–In": 3.27}, "neighbours": {"La1": "9 In at 3.27 to 3.87 Å and 6 La (2 at 4.15 and 4 at 4.17 Å)", "La2": "9 In at 3.39 to 3.80 Å and 5 La (2 at 4.00, 1 at 4.15 and 2 at 4.17 Å)", "In1": "4 In at 2.99 Å and 8 La (4 at 3.76, 2 at 3.80 and 2 at 3.87 Å) [icosahedron]", "In2": "2 In at 2.91 Å (104° apart) and 7 La (1 at 3.27, 4 at 3.39 and 2 at 3.58 Å)", "In3": "3 In (1 at 2.91 and 2 at 2.99 Å) and 6 La at 3.41 to 3.48 Å"}, "lowest_mixture_of_other_formulas": [{"formula": "La3In5", "space_group": "Cmcm", "share_of_atoms": 0.571, "formation_energy_eV_per_atom": -0.686, "structure_is_by_analogy": true}, {"formula": "LaIn", "space_group": "I4/mmm", "share_of_atoms": 0.429, "formation_energy_eV_per_atom": -0.66, "structure_is_from": "our own calculations"}], "energy_above_that_mixture_meV_per_atom": 66}, "notes_on_the_results": {"notes": ["No lower state came from starting with parallel or opposed spins."]}, "run_times": {"relaxation_and_ground_state": ["The learned potential PET-MAD, first guess at the structure, which DFT may not use (14 atoms): 19 s on 4 vCPUs (AMD EPYC).", "r²SCAN single point, 2 runs (14 atoms): 33 s (96 k-points, light settings) and 67 s (24 k-points, spin-polarised) on 4 vCPUs (Intel Xeon).", "r²SCAN single point, 9 runs: from 16 s (14 atoms, 96 k-points, spin-polarised, light settings) to 78 s (28 atoms, 48 k-points, spin-polarised, light settings) on 16 vCPUs (Intel Xeon), summing to 6.2 min.", "r²SCAN relaxation (14 atoms, 96 k-points, 6 steps): 22 s on 16 vCPUs (Intel Xeon).", "r²SCAN single point with band energies (14 atoms, 120 k-points, bands at 112 k-points): 36 s on 16 vCPUs (Intel Xeon).", "Together these used 2.0 vCPU-hours."]}}